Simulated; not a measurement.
{"formula": "K4IrH6", "space_group": "Im-3m", "property": "Mössbauer parameters", "of": {"nucleus": "193Ir"}, "method": {"name": "r²SCAN", "program": "dft", "known_error": "In our tests its isomer shifts missed 7 measured ones by 0.12 mm/s on average, of a range of 2.5, but none was in an alloy."}, "notes": ["The parameters are for atoms at rest. They are calculated with harder PAW data than usual. Velocities are for the γ ray of 73 keV.", "The isomer shift is against Ir metal, from the density at the nucleus by a straight line that is fitted to the measured shifts of 7 sites. So few sites make the known error itself unsure, and five of them are complex ions, which we calculated in salts of our own choice.", "The values leave out spin–orbit coupling."], "structure": {"cell": {"a": 7.884}, "sites": [["K", "8c", 0.25, 0.25, 0.25], ["Ir", "2a", 0, 0, 0], ["H", "12e", 0.2138, 0, 0]], "relaxed_in": "r²SCAN", "starting_structure": "a calculated one from the Alexandria database"}, "values": {"sites": {"Ir": {"isomer_shift_mm_per_s": 0.44, "quadrupole_splitting_mm_per_s": 0}}}, "ground_state": {"method": "r²SCAN", "program": "dft", "energy_above_hull_meV_per_atom": 68, "magnetic_order": "none"}, "notes_on_the_results": {"notes": ["By Löwdin's projections, Ir's d orbitals hold 8.17 electrons. These counts move charge from anions to cations, so they compare only between sites with like neighbours, and to about 0.03 electron.", "The remaining notes are on the crystal's structure and ground state.", "The crystal's relaxation began in space group P4/mnc with 22 atoms in the primitive cell, and ended within 0.03 Å of the higher symmetry of space group Im-3m.", "The ground state's Fermi level lies about 1.1 eV above a gap of about 1.5 eV, with 1 electron between them for every 11 atoms."]}, "run_times": {"this_property": ["r²SCAN single point with electric field gradients, 2 runs (11 atoms, 800 eV cutoff): 36 s (8×8×8 k-mesh) and 52 s (10×10×10 k-mesh) on 4 vCPUs (Intel Xeon).", "r²SCAN single point (11 atoms, 8×8×8 k-mesh): 8 s on 4 vCPUs (Intel Xeon).", "Together these used 6.4 vCPU-minutes."]}}